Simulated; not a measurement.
{"formula": "YMgInSn", "space_group": "Pmmm", "property": "relaxed structure and formation energy", "method": {"name": "r²SCAN", "program": "dft", "known_error": "On alloys and other crystals with few anions or none in our tests, it missed measured formation enthalpies by 0.05 eV per atom and volumes by 1.5% on average. Its competing phases and elements may have used any of our builds. Put on one zero, their energies agreed within 0.13 meV per atom in nine of ten, but about one magnetic run in fifty ended in another state."}, "notes": ["A learned potential took the relaxation's first steps, and DFT finished it. No distortion of lower symmetry was looked for, except any that an order of spins or orbitals brings, so the crystal may be unstable against one.", "The values with spin–orbit coupling rest on a further run, with no atom moved. All the others leave it out.", "The hull is built from a list of measured and predicted phases of these elements, in the same method. Most of those were relaxed by a learned potential and then loosely by DFT, which in a few left the potential's cell as it was.", "In our tests the cohesive energies of 22 transition metals missed by 0.4 eV per atom on average, and a compound carries its elements' errors in proportion.", "The states at the Fermi level are averaged over about 0.1 eV.", "Our list of phases has no other structure of this formula, so none was compared.", "r²SCAN puts grey tin, the reference for Sn, about 0.1 eV per atom too far below white tin, the metal (against the real difference in Mehl et al., arXiv:2010.07168). So a metal's formation energy can be about 0.1 eV too high for each Sn atom, as our fit to measured intermetallics also finds, with a wide scatter. That changes its energy above the hull only where elemental Sn is a competing phase."], "values": {"formation_energy_eV_per_atom": -0.52, "energy_above_hull_meV_per_atom": 35, "cohesive_energy_eV_per_atom": 3.39, "band_gap_eV": 0.0, "states_at_fermi_level_per_eV_per_atom": 0.43, "unenhanced_sommerfeld_coefficient_mJ_per_K2_per_mol_of_atoms": 1.01, "density_g_per_cm3": 5.94, "volume_Å3_per_atom": 24.25, "magnetic_order": "none", "formation_energy_with_spin_orbit_eV_per_atom": -0.522, "band_gap_with_spin_orbit_eV": 0.0, "states_at_fermi_level_with_spin_orbit_per_eV_per_atom": 0.42, "dimensions_of_bonding": 3, "is_polar": false, "nearest_neighbours_Å": {"Mg–In": 3.2, "Y–Sn": 3.2}, "neighbours": {"Y": "4 Sn at 3.20 Å, 4 In at 3.24 Å and 4 Mg at 3.31 Å", "Mg": "4 In at 3.20 Å, 4 Sn at 3.24 Å and 4 Y at 3.31 Å [cuboctahedron]", "In": "4 Mg at 3.20 Å, 4 Y at 3.24 Å and 4 Sn at 3.31 Å [cuboctahedron]", "Sn": "4 Y at 3.20 Å, 4 Mg at 3.24 Å and 4 In at 3.31 Å [cuboctahedron]"}, "lowest_mixture_of_other_formulas": [{"formula": "YMgSn", "space_group": "I4/mmm", "share_of_atoms": 0.417, "formation_energy_eV_per_atom": -0.678, "structure_is_by_analogy": true}, {"formula": "YIn3", "space_group": "Pm-3m", "share_of_atoms": 0.333, "formation_energy_eV_per_atom": -0.528, "structure_is_from": "the Materials Project"}, {"formula": "Mg2Sn", "space_group": "Fm-3m", "share_of_atoms": 0.167, "formation_energy_eV_per_atom": -0.26, "structure_is_from": "the Materials Project"}, {"formula": "YSn2", "space_group": "Cmcm", "share_of_atoms": 0.083, "formation_energy_eV_per_atom": -0.639, "structure_is_from": "the Materials Project"}], "energy_above_that_mixture_meV_per_atom": 35}, "structure": {"cell": {"a": 4.426, "b": 4.625, "c": 4.738}, "sites": [["Y", "1a", 0, 0, 0], ["Mg", "1g", 0, 0.5, 0.5], ["In", "1d", 0.5, 0, 0.5], ["Sn", "1f", 0.5, 0.5, 0]], "relaxed_in": "r²SCAN", "before_relaxation": {"source": "a calculated one from the Alexandria database", "space_group": "Pmmm", "cell": {"a": 4.459, "b": 4.62, "c": 4.766}, "sites": [["Y", "1a", 0, 0, 0], ["Mg", "1g", 0, 0.5, 0.5], ["In", "1d", 0.5, 0, 0.5], ["Sn", "1f", 0.5, 0.5, 0]]}}, "notes_on_the_results": {"notes": ["The formation energy is relative to hcp Y (ferromagnetic in r²SCAN, unlike the real metal; the moments lower that metal by about 40 meV per Y atom), hcp Mg, tetragonal In and grey Sn.", "No lower state came from starting with parallel or opposed spins."]}, "run_times": {"relaxation_and_ground_state": ["The learned potential PET-MAD, first guess at the structure, which DFT may not use (4 atoms): 10 s on 4 vCPUs (AMD EPYC).", "r²SCAN single point, 10 runs: from 4 s (4 atoms, 336 k-points, light settings) to 11 s (8 atoms, 168 k-points, spin-polarised, light settings) on 4 vCPUs (AMD EPYC), summing to 68 s.", "r²SCAN relaxation (4 atoms, 392 k-points, 5 steps): 8 s on 4 vCPUs (AMD EPYC).", "r²SCAN relaxation (4 atoms, 2,200 k-points, 5 steps): 18 s on 16 vCPUs (AMD EPYC).", "r²SCAN single point with band energies (4 atoms, 432 k-points, bands at 341 k-points): 9 s on 4 vCPUs (AMD EPYC).", "r²SCAN single point with density of states (4 atoms, 1,458 k-points): 12 s on 4 vCPUs (AMD EPYC).", "r²SCAN+SOC single point with density of states (4 atoms, 1,458 k-points): 17 s on 16 vCPUs (AMD EPYC).", "Together these used 16 vCPU-minutes."]}}